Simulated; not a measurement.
{"formula": "La3Ir3Ga2", "space_group": "Cmcm", "property": "orbital make-up of the electronic states", "method": {"name": "r²SCAN, with Löwdin's projections of the states", "program": "our DFT code", "known_error": "In our tests on 61 crystals, our DFT code and VASP agreed within 0.05 eV on a centre and 1 point on a share nine times in ten, but another choice of orbitals often changes a share by 10 to 60% of itself, and typically moves a centre by 0.1 eV, or by 0.3 for an early metal's d and 0.7 for a metal's p."}, "notes": ["Our DFT code projects the states on free atoms' orbitals, made orthogonal by Löwdin's method, and our own script averages over energy, so counts and shares are approximate.", "A shell's centre is the mean energy of the middle 80% of its filled states, over all its element's atoms, and its marks are the means around their 10% and 90% points. Its count includes its share of the bonds, so a formally empty shell has one too.", "Energies are from the Fermi level, and states are counted down to −12 eV, or −17 for La 5d, Ga 4s and Ga 4p. A shell may have gaps between its marks, so its centre is a mean and needn't be a level. Weight in a distant band can pull a mark far out, and the centre too.", "Densities of states are of both spins, and are converged to about 5%, except beside narrow peaks and in dips. Those at the Fermi level are averaged over about 0.1 eV, so beside a steep edge they take in its tail.", "The rest of the states lies in shells that aren't named, such as most elements' outer s, or in no orbital, as between the atoms. Most metals' empty p shells aren't projected on, so their neighbours' counts and shares take in part of that weight.", "The d shell of La is wide enough to take in part of the neighbours' states, so its weight in the filled states and at the Fermi level can be too high.", "The f shell of La is empty in the free atom, so its count is mixed in from other states, and its weight in the filled states and at the Fermi level depends much on the projection.", "These states are calculated without spin–orbit coupling, which would split Ir 5d."], "values": {"filled_shells": {"La 5d": {"electrons_per_atom": 2.1, "centre_eV": -2.63, "lower_mark_eV": -5.6, "upper_mark_eV": -0.4}, "La 4f": {"electrons_per_atom": 0.2, "centre_eV": -1.98, "lower_mark_eV": -3.7, "upper_mark_eV": -0.3}, "Ir 5d": {"electrons_per_atom": 8.1, "centre_eV": -2.52, "lower_mark_eV": -3.8, "upper_mark_eV": -1.2}, "Ga 4s": {"electrons_per_atom": 1.1, "centre_eV": -6.81, "lower_mark_eV": -8.3, "upper_mark_eV": -2.2}, "Ga 4p": {"electrons_per_atom": 1.9, "centre_eV": -3.2, "lower_mark_eV": -6.0, "upper_mark_eV": -0.6}}, "states_at_the_fermi_level_per_eV_per_atom": 0.49, "mean_states_per_eV_per_atom_in_ranges_from_the_fermi_level": {"−1.5 to 0 eV": 0.59, "−0.3 to 0 eV": 0.56, "0 to 0.3 eV": 0.61, "0 to 1.5 eV": 0.8}, "shares_at_the_fermi_level_percent": {"La 5d": 38, "Ir 5d": 26, "Ga 4p": 14, "La 4f": 5, "Ga 4s": 2, "the rest": 14}, "states_at_the_fermi_level_per_eV_per_atom_of_its_element": {"La 5d": 0.5, "La 4f": 0.071, "Ir 5d": 0.34, "Ga 4s": 0.046, "Ga 4p": 0.28}}, "structure": {"cell": {"a": 4.143, "b": 12.019, "c": 14.318}, "sites": [["La", "4c", 0, 0.15, 0.25], ["La", "8f", 0, 0.4208, 0.112], ["Ir", "4c", 0, 0.8159, 0.25], ["Ir", "8f", 0, 0.1061, 0.0396], ["Ga", "8f", 0, 0.2791, 0.5802]], "relaxed_in": "r²SCAN", "starting_structure": "a calculated one from the Alexandria database"}, "ground_state": {"method": "r²SCAN", "program": "our DFT code", "energy_above_hull_meV_per_atom": 56, "magnetic_order": "none"}, "notes_on_the_results": {"notes": ["Within 1.5 eV of the Fermi level the density of states, per eV and atom and averaged over about 0.1 eV, is highest (0.96) at +1.20 eV. Within 1.5 eV of the Fermi level it is lowest (0.43) at −0.90 eV."]}, "run_times": {"this_property": ["Our DFT code, r²SCAN single point with density of states (16 atoms, 243 k-points, 1,445-point k-mesh for the density of states): 70 s on 16 vCPUs (AMD EPYC)."]}}